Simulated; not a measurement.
{"formula": "Sr2Ag3ZnSn4", "space_group": "P-4m2", "property": "Mössbauer parameters", "of": {"nucleus": "119Sn"}, "method": {"name": "r²SCAN", "program": "dft", "known_error": "In our tests its isomer shifts missed 27 measured ones by 0.12 mm/s on average, and its splittings were typically a quarter off, and too large for tin(II)."}, "notes": ["The parameters are for atoms at rest. Velocities are for the γ ray of 23.87 keV. The splitting has the sign of eQVzz, for the excited level's tabulated quadrupole moment Q of −132 mb (Stone, IAEA, INDC(NDS)-0833, 2021). A site's number counts its element's sites in the structure's order.", "The isomer shift is against CaSnO₃ or SnO₂, from the density at the nucleus by a straight line that is fitted to the measured shifts of 27 sites. How well it ranks similar crystals hasn't been tested.", "Spin–orbit coupling is left out, which can move the gradients at and beside Sn. In our tests it moved some heavy elements' by next to nothing, and Bi's in Bi₂Se₃ by over half."], "values": {"sites": {"Sn1": {"isomer_shift_mm_per_s": 2.22, "quadrupole_splitting_mm_per_s": 1.28, "Vzz_1e21_V_per_m2": -15.4, "asymmetry": 0, "Vzz_axis": "along c"}, "Sn2": {"isomer_shift_mm_per_s": 2.22, "quadrupole_splitting_mm_per_s": 1.17, "Vzz_1e21_V_per_m2": -14.2, "asymmetry": 0, "Vzz_axis": "along c"}, "Sn3": {"isomer_shift_mm_per_s": 1.86, "quadrupole_splitting_mm_per_s": 0.17, "Vzz_1e21_V_per_m2": -2.01, "asymmetry": 0.22, "Vzz_axis": "along c (towards a neighbouring Ag)"}}, "mean_isomer_shift_mm_per_s": 2.04}, "structure": {"cell": {"a": 4.592, "c": 11.932}, "sites": [["Sr", "2g", 0, 0.5, 0.2421], ["Ag", "1a", 0, 0, 0], ["Ag", "2g", 0, 0.5, 0.6428], ["Zn", "1b", 0.5, 0.5, 0], ["Sn", "1c", 0.5, 0.5, 0.5], ["Sn", "1d", 0, 0, 0.5], ["Sn", "2g", 0, 0.5, 0.8698]], "relaxed_in": "r²SCAN", "starting_structure": "a calculated one from the Alexandria database"}, "ground_state": {"method": "r²SCAN", "program": "dft", "energy_above_hull_meV_per_atom": 8, "magnetic_order": "none"}, "notes_on_the_results": {"notes": ["At Sn3, a coarser mesh of k-points changes the quadrupole splitting by 0.01 mm/s.", "By Löwdin's projections, Sn1's valence shell holds 1.53 s and 2.87 p electrons, of which the p orbital along the axis of Vzz holds 1.15 electrons, and the two across it 0.86 each on average; Sn2's valence shell holds 1.53 s and 2.87 p electrons, of which the p orbital along the axis of Vzz holds 1.13 electrons, and the two across it 0.87 each on average; Sn3's valence shell holds 1.48 s and 3.44 p electrons, of which the p orbital along the axis of Vzz holds 1.16 electrons, and the two across it 1.14 each on average. These counts move charge from anions to cations, so they compare only between sites with like neighbours, and to about 0.03 electron. In our tests such counts followed large changes of a gradient, but not always those of about 10%. In a few test crystals an s electron was worth about +3.6 mm/s of shift, and a p electron −0.4."]}, "run_times": {"this_property": ["r²SCAN single point with electric field gradients, 2 runs (10 atoms): 19 s (768 k-points) and 32 s (1,568 k-points) on 16 vCPUs (AMD EPYC).", "r²SCAN single point (10 atoms, 384 k-points): 29 s on 4 vCPUs (AMD EPYC).", "Together these used 16 vCPU-minutes."]}}